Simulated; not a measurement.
{"formula": "NiPt6Al", "space_group": "Fmmm", "property": "relaxed structure and formation energy", "method": {"name": "r²SCAN", "program": "our DFT code", "known_error": "On magnetic metals in our tests, it missed measured formation enthalpies by 0.08 eV per atom and volumes by 2% on average. Its competing phases and elements may have used any of our builds. Put on one zero, their energies agreed within 0.13 meV per atom in nine of ten, but about one magnetic run in fifty ended in another state."}, "notes": ["A learned potential took the relaxation's first steps, and DFT finished it. No distortion of lower symmetry was looked for, except any that an order of spins or orbitals brings, so the crystal may be unstable against one.", "The values with spin–orbit coupling rest on a further run, with no atom moved and the spins started along c. All the others leave it out. In our tests on six compounds, our DFT code and VASP differed by 0.01 eV per atom on average in the coupling's effect on the formation energy.", "The hull is built from a list of measured and predicted phases of these elements, in the same method. Most of those were relaxed by a learned potential and then loosely by DFT, which in a few left the potential's cell as it was.", "In our tests the cohesive energies of 22 transition metals missed by 0.4 eV per atom on average, and a compound carries its elements' errors in proportion.", "The states at the Fermi level are averaged over about 0.1 eV.", "A label such as Pt1 counts that element's sites, in the structure's order.", "The formation energy is relative to ferromagnetic fcc Ni, fcc Pt and fcc Al.", "Our list of phases has no other structure of this formula, so none was compared.", "r²SCAN can give a metal moments that are too large, or that the real one lacks, and can choose the wrong order."], "structure": {"cell": {"a": 5.467, "b": 7.403, "c": 11.527}, "sites": [["Ni", "4a", 0, 0, 0], ["Pt", "8i", 0, 0, 0.2471], ["Pt", "16j", 0.25, 0.25, 0.1173], ["Al", "4b", 0, 0, 0.5]], "relaxed_in": "r²SCAN", "before_relaxation": {"source": "a calculated one from the Alexandria database", "space_group": "Fmmm", "cell": {"a": 5.512, "b": 7.527, "c": 11.535}, "sites": [["Ni", "4a", 0, 0, 0], ["Pt", "8i", 0, 0, 0.2463], ["Pt", "16j", 0.25, 0.25, 0.118], ["Al", "4b", 0, 0, 0.5]]}}, "values": {"formation_energy_eV_per_atom": -0.344, "energy_above_hull_meV_per_atom": 75, "cohesive_energy_eV_per_atom": 5.63, "band_gap_eV": 0.0, "states_at_fermi_level_per_eV_per_atom": 0.79, "unenhanced_sommerfeld_coefficient_mJ_per_K2_per_mol_of_atoms": 1.87, "density_g_per_cm3": 17.89, "volume_Å3_per_atom": 14.58, "magnetic_order": "ferromagnetic", "kind_of_order_is_decided_in_this_method": true, "net_moment_μB_per_formula_unit": 1.98, "formation_energy_with_spin_orbit_eV_per_atom": -0.326, "band_gap_with_spin_orbit_eV": 0.0, "states_at_fermi_level_with_spin_orbit_per_eV_per_atom": 0.88, "dimensions_of_bonding": 3, "is_polar": false, "nearest_neighbours_Å": {"Ni–Pt": 2.67, "Pt–Al": 2.67, "Pt–Pt": 2.7}, "neighbours": {"Ni": "10 Pt (8 at 2.67 and 2 at 2.85 Å) and 2 Al at 2.73 Å [cuboctahedron]", "Pt1": "10 Pt (2 at 2.73, 4 at 2.74 and 4 at 2.78 Å), 1 Ni at 2.85 Å and 1 Al at 2.91 Å [cuboctahedron]", "Pt2": "2 Ni at 2.67 Å, 2 Al at 2.67 Å and 8 Pt at 2.70 to 3.06 Å [cuboctahedron]", "Al": "10 Pt (8 at 2.67 and 2 at 2.91 Å) and 2 Ni at 2.73 Å [cuboctahedron]"}, "lowest_mixture_of_other_formulas": [{"formula": "Pt3Al", "space_group": "P4/mbm", "share_of_atoms": 0.5, "formation_energy_eV_per_atom": -0.736, "structure_is_from": "the Materials Project"}, {"formula": "Ni2Pt7", "space_group": "P-31m", "share_of_atoms": 0.375, "formation_energy_eV_per_atom": -0.093, "structure_is_from": "Alexandria"}, {"formula": "NiPt2", "space_group": "I4/mmm", "share_of_atoms": 0.125, "formation_energy_eV_per_atom": -0.125, "structure_is_from": "Alexandria"}], "energy_above_that_mixture_meV_per_atom": 75}, "run_times": {"relaxation_and_ground_state": ["The learned potential PET-OMat, first guess at the structure, which DFT may not use (8 atoms): 12 s on 4 vCPUs (Intel Xeon).", "Our DFT code, r²SCAN single point, 7 runs (8 atoms): from 10 s (384 k-points, light settings) to 26 s (504 k-points, spin-polarised, light settings) on 4 vCPUs (AMD EPYC), summing to 2.4 min.", "Our DFT code, r²SCAN single point, 11 runs (spin-polarised): from 13 s (16 atoms, 196 k-points, light settings) to 2.0 min (32 atoms, 288 k-points) on 16 vCPUs, summing to 7.8 min.", "Our DFT code, r²SCAN relaxation, 3 runs (spin-polarised): from 16 s (8 atoms, 384 k-points, 6 steps) to 2.6 min (32 atoms, 288 k-points, 5 steps) on 16 vCPUs (AMD EPYC), summing to 3.8 min.", "Our DFT code, r²SCAN single point (32 atoms, 240 k-points, spin-polarised): 7.6 min on 32 vCPUs (AMD EPYC).", "Our DFT code, r²SCAN relaxation (32 atoms, 240 k-points, spin-polarised, 7 steps): 60 min on 32 vCPUs (Intel Xeon).", "Our DFT code, r²SCAN single point with band energies (8 atoms, 1,152 k-points, bands at 304 k-points, spin-polarised): 32 s on 16 vCPUs (AMD EPYC).", "Our DFT code, r²SCAN single point with density of states (8 atoms, 189 k-points, 1,512-point k-mesh for the density of states, spin-polarised): 9 s on 16 vCPUs (AMD EPYC).", "Our DFT code, r²SCAN+SOC single point with density of states (8 atoms, 189 k-points, 1,512-point k-mesh for the density of states): 41 s on 16 vCPUs (AMD EPYC).", "Together these used 39 vCPU-hours."]}}